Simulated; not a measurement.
{"formula": "Na14Cd2O9", "space_group": "P-3", "property": "point defect", "of": {"defect": "Co on Cd's site"}, "method": {"name": "DD-RSH-CAM supercell at one k-point, with the atoms held where r²SCAN left them after a search in PBEsol, and corrected for its size", "program": "VASP 6.6.1, with our DFT code for the band gap and the permittivities, and pydefect 0.10.1 for the correction", "known_error": "Only four levels of V to Ni in semiconductors were checked, which were 0.5 eV from measured ones on average and up to 1.2."}, "notes": ["Charges from +3 to −1 were calculated, in a supercell of 75 atoms whose images lie 11.5 Å apart. There, at one mean-value k-point, away from Γ, VASP relaxed 24 defect structures with PBEsol, and then, with r²SCAN, the best at each charge that the defect held. A relaxation stops, often at its first step in the second functional, once it is predicted to gain under 4 meV more in the first or 8 meV in the second, and that gain is counted. One that runs out of steps may have up to 50 meV left. The size correction (after Kumagai and Oba) uses a static permittivity of 6.6 to 7.7 by axis.", "VASP then ran DD-RSH-CAM on six of the defect's structures and on the perfect cell, with the atoms held. Those are the states that were stable in r²SCAN or might become so, with any other spin that lay lowest in PBEsol but that neither of the two could hold, and the hybrid hasn't tested any other charge. The valence-band top is the perfect cell's highest level, moved by r²SCAN's step from its k-point to the true top, and the gap of 4.9 eV is DD-RSH-CAM's by our DFT code. DD-RSH-CAM's share of exact exchange falls from 100% at short range to 32% at long range, which is the inverse of the crystal's electronic permittivity, and is half way between at 0.4 Å.", "Where Co has a partly filled d or f shell, its levels are less sure, since its structures and spins come from semilocal functionals, and a hybrid too can misplace such a shell.", "The remaining notes are on the crystal's structure and ground state.", "The gap of an oxide of Zn, Cd, In or tetravalent Sn in r²SCAN is often half the real one."], "caution": "Some of these results are doubtful; see the notes after them.", "values": {"host_band_gap_eV": 4.87, "stable_charges": [3, 1, 0], "further_charges_may_be_stable": true, "transition_levels": [{"charges": "+3/+1", "above_valence_band_eV": 0.54, "below_conduction_band_eV": 4.32}, {"charges": "+1/0", "above_valence_band_eV": 2.83, "below_conduction_band_eV": 2.04}]}, "structure": {"cell": {"a": 6.728, "c": 9.374}, "sites": [["Na", "2c", 0, 0, 0.2539], ["Na", "6g", 0.0411, 0.3583, 0.0922], ["Na", "6g", 0.0609, 0.6867, 0.4094], ["Cd", "2d", "1/3", "2/3", 0.7403], ["O", "1a", 0, 0, 0], ["O", "2d", "1/3", "2/3", 0.9753], ["O", "6g", 0.0388, 0.6947, 0.6598]], "relaxed_in": "r²SCAN", "starting_structure": "a calculated one from the Materials Project"}, "ground_state": {"method": "r²SCAN", "program": "our DFT code", "energy_above_hull_meV_per_atom": 2, "magnetic_order": "none"}, "notes_on_the_results": {"notes": ["As the Fermi level rises through the gap, the defect's charge goes from +3 to +1, then 0. (+3/+1) lies 0.54 eV above the valence-band top and 4.32 eV below the conduction-band bottom. It takes more than one electron at once (negative U), and there the charge +2 lies 0.17 eV higher. (+1/0) lies 2.83 eV above the valence-band top and 2.04 eV below the conduction-band bottom. No negative state was found to be stable in the gap.", "Counting from the valence-band top, the study from r²SCAN's energies, in HSE06's gap of 2.9 eV, has (+2/+1) at 0.67 eV; (+1/0) at 2.06 eV. That puts (+2/+1) 2.21 eV and (+1/0) 0.83 eV below HSE06's conduction-band bottom.", "At a charge of +1, with four unpaired electrons and 84% of the atoms' spin on one Co, it has 4 O at 1.91 Å, where Cd had 4 O at 2.21 Å. At a charge of 0, with three unpaired electrons and 95% of the atoms' spin on one Co, it has 4 O at 2.05 Å, where Cd had 4 O at 2.21 Å. At a charge of +3, with four unpaired electrons and 58% of the atoms' spin on one Co, it has 4 O at 1.84 Å, where Cd had 4 O at 2.21 Å.", "In DD-RSH-CAM some of the charge is in a band at a charge of −1, so that state is left out.", "At a charge of +3, DD-RSH-CAM leaves a force of 2.2 eV/Å, net of any in the perfect cell, on an atom, so that state might gain up to some tenths of an eV by relaxing.", "No charge more positive than +3 was calculated, though it may reach one, so a level may be missing. Only the nearest neighbours are listed, so longer bonds may be left out.", "In the study in r²SCAN, the last hole at a charge of +3 is bound hardly more deeply, if at all, than one that traps itself in the perfect crystal, which gains 0.66 eV with its self-interaction avoided. So it may belong or pass to the host, and that charge may not be stable. In our tests on nine oxides of Zn, Cd or main-group metals, DD-RSH-CAM's gap was always wider than the measured one, by 0.7 eV on average. So this gap may be too wide, and levels may lie nearer one edge or both than is given."]}, "run_times": {"this_property": ["Our DFT code, r²SCAN DFPT permittivity and Born charges with their ground state (25 atoms, 48 k-points, further k-points of its own for the field's response): 54 s on 16 vCPUs (AMD EPYC).", "Our DFT code, RPA@r²SCAN dielectric matrix at one q-point with its ground state (25 atoms, 4 k-points, 1,533 empty bands, 150 eV screening cutoff): 84 s on 16 vCPUs (Intel Xeon).", "Our DFT code, DD-RSH-CAM single point (25 atoms, 24 k-points): 91 s on 16 vCPUs (Intel Xeon).", "Our DFT code, r²SCAN single point (25 atoms, 24 k-points): 13 s on 4 vCPUs (AMD EPYC).", "Our DFT code, HSE06 single point (25 atoms, 24 k-points): 55 s on 16 vCPUs (AMD EPYC).", "Our DFT code, r²SCAN single point with band energies (25 atoms, 48 k-points, bands at 4 k-points): 16 s on 4 vCPUs (AMD EPYC).", "Our DFT code, r²SCAN DFPT Γ-point phonons, permittivity and Born charges with their ground state (25 atoms, 48 k-points, further k-points of its own for the field's response): 73 s on 16 vCPUs (AMD EPYC).", "pydefect, finite-size charge corrections, 31 runs: 2 to 4 s each on 4 vCPUs, summing to 78 s.", "Its runs, timed or not, include those on the perfect crystal, and the semilocal search for the defect's structures."]}}